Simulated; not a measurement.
{"film": "amorphous In–Ga oxide (In:Ga = 3:1)", "defect": "an oxygen vacancy", "series": "Oxygen vacancies in amorphous In–Ga oxide (In:Ga = 3:1), from site to site", "method": "Plane-wave PAW DFT in our DFT code, at the one k-point (¼, ¼, ¼) and at the film's own fixed lattice. r²SCAN found the structures, with the middle of a smooth cutoff at 330 eV in the searches and then at 540 eV. HSE06, DD-PBE0 and HISS are single points at those structures, at 510 eV. DD-PBE0 has 1/ε∞ = 0.255 of exact exchange, by the film's calculated ε∞, and HISS is a double range-separated hybrid. An even number of electrons was relaxed without spin, and then tested for a lower magnetic state in r²SCAN, but in the hybrids only at saddles with a narrow gap. \"HSE06, relaxed\" is no single point, but has each structure converged again in HSE06. At each charge DFT relaxed starting structures about the site, and for a full shell that stayed there a learned potential proposed more. The lowest form at the site was taken, which needn't be the lowest in the cell. Where hops were searched, it then settled, step by step, into any lower minimum that it reaches with its electrons kept, either over less than 0.2 eV or, if that minimum is no hop away, by a way no higher than its lowest hop. Values are for the settled form unless they say otherwise. A vacancy lies at that O site of the perfect film which is left over when all O are matched to those by the least movement, so it can move while trapped electrons stay on some of the same metals. An ionised one often settles at another site, and its main level then includes that move. Annealing, which wasn't done, would let an ionised one find lower sites and the glass close up further about it, and so raise its levels. A formation energy has the Fermi level at the conduction edge, counts O from ½O₂ and H from ½H₂ at rest, and has Kumagai and Oba's correction for a charge's images. A level (q/q′) is the Fermi level at which those charges tie. Levels are counted from the same method's conduction edge in the perfect cell, with its atoms at rest, so a negative one is in the gap and a positive one in the band. That edge is at Γ, from a 2×2×2 mesh. Electrons that spread over more than a quarter of the atoms are the band's, and give no value. Atoms' shares and charges, lengths and harmonic wavenumbers are r²SCAN's. A free energy adds the ideal gas and three modes for each atom that comes or goes, and no other change in the film's vibrations or edges. To see whether the glass itself had relaxed, each full shell's form was undone, with any missing O put back in the best of up to 25 holes. A form one hop away wasn't, and may include such a gain. It's the end of one of the lowest few hops, and others may end lower. In, Ga and Zn count as bonded to O within 2.65, 2.35 and 2.5 Å, and to H within 2.45, 2.2 and 2.25. A bond to O is broken or made if it passes that by 0.15 Å on both sides. Coordinates are in Å from the O, the vacant site, the H or the middle of two H.", "film's_making": "The film is modelled by 8 cubic, periodic and stoichiometric cells of 180 atoms, with no surface and no hydrogen of their own. A learned potential cooled each from a melt, at 10 K/ps from 1,900 to 700 K, at no pressure. r²SCAN relaxed the cells to zero pressure, though a cube keeps a shear stress of about 1 GPa, and aged them: it put a vacancy (neutral, and +2) or a proton at each O, or a hydride beside each metal atom, relaxed, undid that and relaxed again, and kept any form that was over 0.04 eV lower with no O–O or metal–metal bond. A wider search can still find lower ones. A sputtered or ALD film isn't made so, and its structure may differ.", "known_errors": "At 34 sites r²SCAN's search was repeated with twice the effort and another seed. Of their 60 forms, 49 kept their energy within 0.05 eV. Seven came out lower, by up to 0.4 eV (about 30% of r²SCAN's gap), and four higher, by up to 0.75. Forms in five compositions were relaxed again in cells eight times as large, in r²SCAN at the lower cutoff and with no new search. Some bare vacancies then gave their electrons to the band, and fell by 0.4 to 1.5 eV (30% of r²SCAN's gap or more), so the small cell can hold forms that a film wouldn't. They were all three neutral ones whose filled level lay within 0.3 eV of the conduction edge, three of 13 from there to 0.7, and seven of nine at +1 within 0.6, but none of 13 deeper forms. With electrons kept at the defect, 39 levels moved by 0.05 eV (root mean square; 4% of that gap), and 81 formation energies by 0.06, but 20 others, in which more than five atoms move over 0.5 Å, by 0.18 (15%). At the same structures, 16 r²SCAN levels differed in VASP by 0.04 eV, and 40 formation energies by 0.07 (root mean squares; 3 and 5% of the gap). From each method's conduction edge, 29 levels lay on average 0.57 eV higher in r²SCAN than in the RPA with G₀W₀'s edge, and 0.40 higher in HSE06 (19 and 14% of G₀W₀'s gap). DD-PBE0's and HISS's differed from the RPA's by 2 and 5% of it (root mean squares), though their gaps are 17% wider. Where the ionised vacancy barely stays at its site, how far it settles depends on the search. ", "lab_check": "We found no measured thermodynamic level or formation energy of this defect in an amorphous film, so those and their trends with composition are unchecked. In crystalline ZnO, each method makes the vacancy deep, with no stable +1 charge, as is observed. Its filled level's depth there was 32% (1.0 eV) less than its absorption peak's energy in HSE06, which misses our bar of 0.8 eV, and 9 to 11% less in DD-PBE0 and HISS. With no bar set, 53 neutral vacancies' filled levels in amorphous InGaZnO₄ were compared with the mean optical depths of states in two sorts of transistor, which were put down to vacancies only by comparison with DFT. On average HSE06's were 17 and 31% too shallow, DD-PBE0's 36 and 13% too deep, and HISS's within 15%. HSE06's gap of amorphous InGaZnO₄ is 21% under measured ones, and DD-PBE0's and HISS's are 8 to 9% over.", "cell": {"atoms": "In54 Ga18 O108", "side_Å": 13.25, "film's_density_g/cm³": 6.51}, "site": "cell 8, site 176 (In4), an O that was chosen at random, apart from its cell's others", "that_O_in_the_perfect_film": {"its_metals_(and_how_many_O_each_has)": "In at 2.13 Å (6 O), In at 2.21 Å (6 O), In at 2.31 Å (6 O), In at 2.64 Å (7 O)", "Bader_charge_e": -1.32, "electron's_potential_energy_over_the_mean_at_O_eV": 0.54, "atoms_within_3.5_Å_xyz": "O 0.00 0.00 0.00; In -0.98 -1.72 0.78; In 1.04 -0.36 -1.91; In 1.55 1.51 0.80; In -1.72 1.10 1.68; Ga -1.00 2.18 -1.46; O 0.43 2.82 -0.46; O 2.81 0.46 -0.55; O -2.35 1.70 -0.20; O -0.36 1.05 -2.77; O -0.96 -0.72 2.74; O 0.27 1.67 2.47; O 2.37 -0.23 1.89; O 2.13 -1.94 -1.09; O -2.92 -0.93 0.81; O -1.00 -3.07 -1.00; Ga 3.23 -1.23 0.35"}, "cell's_gap_eV": {"r²SCAN": 1.32, "HSE06": 2.29, "DD-PBE0": 3.03, "HISS": 3.22, "HSE06, relaxed": 2.32}, "calculated_static_permittivity_in_the_correction": 15.0, "charges": [{"charge": "+2", "starting_structures": "27", "film's_change": {"furthest_move": "O by 0.80 Å", "move_over_0.5_Å": "3 O and 1 In", "bonds_broken": "1 In–O and 1 Ga–O"}, "atoms_within_3.5_Å_xyz": "O -2.37 -0.51 0.41; O 1.64 -1.74 -0.73; In -1.17 -2.00 0.96; In 1.79 1.74 0.85; In -1.76 1.15 1.65; In 1.39 -0.47 -2.33; O -0.25 0.93 -2.68; O 0.59 2.77 -0.50; O 0.28 1.68 2.33; O 2.79 0.49 -0.62; Ga -0.88 2.28 -1.56; O -2.12 1.99 -0.21; O -0.93 -0.74 2.68; O 2.37 -0.12 1.84; Ga 3.15 -1.20 0.38; In 0.96 -0.28 3.32", "formation_energy_eV": {"r²SCAN": 2.22, "HSE06": 2.24, "DD-PBE0": 2.9, "HISS": 3.22, "HSE06, relaxed": 2.3}, "of_which_the_images'_correction_in_r²SCAN_eV": 0.3, "a_lower_form_one_hop_away": {"hop": "the vacancy moves", "barrier_in_r²SCAN_eV": 0.56, "formation_energy_eV": {"r²SCAN": 2.2, "HSE06": 2.33, "DD-PBE0": 3.0, "HISS": 3.44, "HSE06, relaxed": 2.39}}}, {"charge": "+1", "starting_structures": "3, of which 3 gave electrons to the conduction band", "no_form": "r²SCAN found none here, and the hybrids weren't tried."}, {"charge": "0", "starting_structures": "39, of which 32 gave electrons to the conduction band", "trapped_electrons": {"of_the_highest_filled_level": "In with 4 O has 25% (and gains 0.80 e), In with 5 O has 9% (and gains 0.25 e)", "closest_of_those_metals": "In–In at 3.21 Å, against 3.64 in the perfect film"}, "film's_change": {"furthest_move": "In by 0.51 Å", "move_over_0.5_Å": "1 In", "bonds_broken": "1 In–O and 1 Ga–O"}, "atoms_within_3.5_Å_xyz": "In -0.74 -1.44 0.45; In 1.10 -0.40 -1.97; In 1.73 1.70 0.89; In -1.81 1.10 1.73; O 2.75 0.49 -0.54; O -2.22 1.79 -0.20; O 0.52 2.78 -0.46; Ga -0.95 2.28 -1.49; O -2.70 -0.75 0.73; O -0.34 1.03 -2.71; O 0.27 1.70 2.39; O -0.97 -0.67 2.76; O 2.38 -0.16 1.87; O 2.22 -1.97 -1.13; O -1.01 -3.12 -1.04; In 0.94 -0.27 3.33; Ga 3.25 -1.22 0.35", "trapped_electrons'_Kohn–Sham_level_eV": {"r²SCAN": -0.15, "HSE06": -0.54, "DD-PBE0": -1.2, "HISS": -0.94, "HSE06, relaxed": -0.76}, "formation_energy_eV": {"r²SCAN": 3.72, "HSE06": 3.45, "DD-PBE0": 3.49, "HISS": 3.93, "HSE06, relaxed": 3.43}}], "level_(+2/0)_from_the_conduction_edge_eV": {"r²SCAN": 0.75, "HSE06": 0.61, "DD-PBE0": 0.3, "HISS": 0.36, "HSE06, relaxed": 0.57}, "that_level_with_the_lower_forms_one_hop_away_eV": {"r²SCAN": 0.76, "HSE06": 0.56, "DD-PBE0": 0.25, "HISS": 0.24, "HSE06, relaxed": 0.52}, "stable_charge_at_the_conduction_edge,_before_any_hop": {"r²SCAN": "+2", "HSE06": "+2", "DD-PBE0": "+2", "HISS": "+2", "HSE06, relaxed": "+2"}, "those_methods_agree_on_it": true, "notes": ["At charge 0, in r²SCAN, the highest filled level lies over the conduction edge or within 0.3 eV of it, so in a larger cell the band may take its electrons.", "At charge 0, r²SCAN's search found a way under 0.2 eV high on which it gives electrons to the conduction band."], "note_on_the_runs": "A run of rough relaxations has up to four, with the time of all and the steps of the longest.", "run_times": ["rough r²SCAN relaxations of a search, in our DFT code, 27 runs (179 to 180 atoms): 46 to 569 s each on 8 vCPUs (AMD EPYC, Intel Xeon).", "relaxations with a learned potential, and not DFT, 2 runs (179 atoms): 8 s each on one shared H100.", "r²SCAN relaxation and single point, in our DFT code, 3 runs (179 to 180 atoms): 178 to 447 s each on 8 vCPUs (AMD EPYC, Intel Xeon).", "single points in HSE06, DD-PBE0, HISS, with the search for lower states, in our DFT code, 3 runs (179 to 180 atoms): 45 to 55 s each on one H100.", "HSE06 relaxation and single point, in our DFT code, 3 runs (179 to 180 atoms): 22 to 29 s each on one H100.", "rough r²SCAN relaxations of a search, in our DFT code, 3 runs (179 atoms): 143 to 298 s each on 4 vCPUs (AMD EPYC).", "the molecule O₂ in each method, in our DFT code (2 atoms): 43 s on one H200.", "r²SCAN force constants by finite differences, in our DFT code (180 atoms): 237 s on 8 vCPUs (AMD EPYC).", "single points in r²SCAN, HSE06, DD-PBE0, HISS, with the search for lower states, in our DFT code (180 atoms): 147 s on one H100.", "single points in HSE06, with the search for lower states, in our DFT code (180 atoms): 44 s on one H100."]}